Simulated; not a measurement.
{"formula": "MgTi2Ta", "space_group": "P4/mmm", "property": "magnetic ground state among collinear orders", "method": {"name": "r²SCAN", "program": "dft", "known_error": "On metals with no moment on V to Ni or in an f shell in our tests, it told rightly whether a magnet has a net moment or is an antiferromagnet in 4 of 7, gave moments to 7 of 18 that have no magnetic order, and made weak magnets' moments several times too large. Its competing phases and elements may have used any of our builds. Put on one zero, their energies agreed within 0.13 meV per atom in nine of ten, but about one magnetic run in fifty ended in another state."}, "notes": ["The moments are spins alone, and a site's is that within a sphere whose radius is about 0.4 of its atom's shortest bond.", "The values with spin–orbit coupling rest on a further run, with no atom moved and the spins started along c. All the others leave it out."], "caution": "Some of these results are doubtful; see the notes after them.", "values": {"magnetic_order": "antiferromagnetic", "kind_of_order_is_decided_in_this_method": true, "net_moment_μB_per_formula_unit": 0.0, "site_moments_μB": {"Ti": [0.68, -0.68]}, "with_spin_orbit": {"sizes_of_spin_moments_μB": {"Ti": 0.66}}, "without_it_on_the_same_k_points": {"sizes_of_spin_moments_μB": {"Ti": 0.68}}, "list_of_orders": [{"order": "the ground state's order (spins opposed in all of the Ti–Ti pairs at 3.04 Å)", "energy_meV_per_magnetic_atom": -5.7}, {"order": "no moments", "energy_meV_per_magnetic_atom": 0}]}, "structure": {"cell": {"a": 3.294, "c": 6.902}, "sites": [["Mg", "1a", 0, 0, 0], ["Ti", "2h", 0.5, 0.5, 0.2785], ["Ta", "1b", 0, 0, 0.5]], "relaxed_in": "r²SCAN", "starting_structure": "a calculated one from the Alexandria database"}, "ground_state": {"method": "r²SCAN", "program": "dft", "energy_above_hull_meV_per_atom": 116}, "notes_on_the_results": {"notes": ["By their coarse meshes of k-points, the list's energies can be several meV off.", "Started from a learned potential's guess instead, DFT relaxes the crystal into another form, with space group P4/mmm and 18.71 Å³ per atom, which is 11 meV per atom lower, and which the energy above the hull doesn't count. That form is antiferromagnetic, with moments of up to 0.48 μB within atomic spheres.", "Spins are opposed in all of the Ti–Ti pairs at 3.06 Å and in all at 3.29 Å. The spins form alternating (112) layers, 1.9 Å apart. DFT often gives a metal weak moments that the real one lacks, so this one's may not be real.", "This is the lowest state found from eight collinear starts. The list's distances and energies, per Ti, are from rougher runs with fewer k-points, on the structure relaxed from parallel spins. With the two compared states relaxed and with the full k-points, this state lies 8.5 meV per Ti below the state without moments."]}}